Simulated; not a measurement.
{"formula": "C10H16Cl6", "space_group": "C2/c", "property": "band gap", "method": {"name": "HSE06, without phonons or spin–orbit coupling, but for the values that name the coupling", "program": "dft", "known_error": "In our tests on crystals of molecules or rare-gas atoms, HSE06's gap was 2 to 4.6 eV narrower than our G₀W₀'s and 3.8 narrower than one measured band gap, though 0.3 above one edge of absorption."}, "notes": ["Coordinates of k are in the reciprocal axes of the conventional cell."], "structure": {"cell": {"a": 10.676, "b": 4.984, "c": 26.63, "beta": 91.07}, "sites": [["C", "8f", -0.0025, 0.1923, 0.085], ["C", "8f", 0.0248, 0.0821, 0.3227], ["C", "8f", 0.0426, 0.0584, 0.2276], ["C", "8f", 0.064, 0.1413, 0.1348], ["C", "8f", 0.083, 0.2297, 0.0411], ["H", "8f", 0.0307, 0.267, 0.0063], ["H", "8f", 0.0654, 0.0259, 0.4243], ["H", "8f", 0.0795, 0.0993, 0.8305], ["H", "8f", 0.0912, 0.2484, 0.3191], ["H", "8f", 0.1062, 0.2283, 0.2328], ["H", "8f", 0.1233, 0.3139, 0.1443], ["H", "8f", 0.1262, -0.0304, 0.129], ["H", "8f", 0.142, 0.0527, 0.0371], ["Cl", "8f", 0.1063, 0.4819, 0.4108], ["Cl", "8f", 0.1455, 0.2325, 0.7289], ["Cl", "8f", 0.1875, 0.4906, 0.5495]], "relaxed_in": "r²SCAN+rVV10", "starting_structure": "a measured one from the Crystallography Open Database"}, "values": {"band_gap_eV": 6.88, "gap_type": "indirect", "valence_top_at": "zone-boundary point k = (0.5, 0.5, −0.5)", "conduction_bottom_at": "zone-boundary point k = (1, 0, 0)", "least_direct_gap_eV": 7.08, "least_direct_gap_at": "zone-boundary point k = (0.5, 0.5, −0.5)", "band_gap_with_spin_orbit_eV": 6.88}, "ground_state": {"method": "r²SCAN+rVV10", "program": "dft", "energy_above_hull_meV_per_atom": 72, "band_gap_eV": 5.71, "magnetic_order": "none"}, "notes_on_the_results": {"notes": ["Spin–orbit coupling doesn't change the gap in r²SCAN on this structure, and so is taken not to change HSE06's."]}, "run_times": {"this_property": ["HSE06 single point with band energies (64 atoms, 12 k-points, bands at 4 k-points): 38 s on 32 vCPUs (Intel Xeon).", "r²SCAN single point, 2 runs (64 atoms): 8 s (25 k-points) and 25 s (60 k-points) on 16 vCPUs (Intel Xeon).", "r²SCAN single point with band energies, 2 runs (64 atoms, 25 k-points): 23 s (bands at 41 k-points) and 23 s (bands at 24 k-points) on 16 vCPUs (Intel Xeon).", "r²SCAN+SOC single point with band energies (64 atoms, 25 k-points, with a search for the band edges over many further k-points): 38 s on 16 vCPUs (Intel Xeon).", "Together these used 51 vCPU-minutes.", "Of these, the runs added for a study of the band edges with spin–orbit coupling (methods run: r²SCAN, r²SCAN+SOC) used 31 vCPU-minutes.", "A calculation may also rest on runs that weren't added for it."]}}